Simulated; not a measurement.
{"formula": "MgZnS2", "space_group": "Pmc2_1", "property": "self-trapping of a carrier as a small polaron", "of": {"carrier": "hole"}, "method": {"name": "r²SCAN supercell at one k-point, searched from several distortions in PBEsol, with the carrier's self-interaction avoided by taking its energy from an orbital of the distorted, neutral cell and its forces from a run with a twentieth of it, and corrected for the cell's size", "program": "VASP 6.6.1, with our DFT code for the permittivities, and pydefect 0.10.1 for the correction", "known_error": "In 34 cases in oxides and halides, of which only three were free holes, it agreed with measurement on whether a carrier traps itself."}, "notes": ["The remaining notes are on the crystal's structure and ground state.", "The gap in r²SCAN is typically 20 to 30% too narrow, by our tests."], "caution": "Some of these results are doubtful; see the notes after them.", "structure": {"cell": {"a": 3.906, "b": 6.795, "c": 6.368}, "sites": [["Mg", "2a", 0, 0.1708, 0], ["Zn", "2b", 0.5, 0.336, 0.5], ["S", "2a", 0, 0.1737, 0.3853], ["S", "2b", 0.5, 0.3434, 0.8679]], "relaxed_in": "r²SCAN", "starting_structure": "a calculated one from the Alexandria database"}, "values": {"trapping_energy_eV": 0.0}, "ground_state": {"method": "r²SCAN", "program": "our DFT code", "energy_above_hull_meV_per_atom": 26, "magnetic_order": "none"}, "notes_on_the_results": {"notes": ["The supercell has 48 atoms, and its images lie 10.1 Å apart. In that cell, at one mean-value k-point, away from Γ, VASP relaxed four starting distortions with PBEsol, and then with r²SCAN the two lowest that stayed localised and the likeliest that didn't. In r²SCAN, at that k-point, the undistorted cell's highest filled orbital is 82% on S and 16% on Zn, counting only what lies within spheres about the atoms.", "No self-trapped hole was found. Held on a pair of S that were 3.82 Å apart, it costs 0.26 eV more than a free hole at the valence-band top, and is on the verge of spreading out. So the trapping energy is given as 0. A large polaron, wider than the cell, isn't ruled out.", "A starting distortion around a single atom was calculated for S, and for no other element. The valence-band top is mixed with Zn's 3d levels, which r²SCAN puts too high. That favours a free hole, so a hole that would trap itself may have been missed."]}, "run_times": {"this_property": ["Our DFT code, r²SCAN single point (8 atoms, 54 k-points): 7 s on 4 vCPUs (AMD EPYC).", "Our DFT code, r²SCAN DFPT Γ-point phonons, permittivity and Born charges with their ground state (8 atoms, 54 k-points, further k-points of its own for the field's response): 44 s on 16 vCPUs (Intel Xeon).", "pydefect, finite-size charge corrections, 6 runs: 2 to 4 s each on 4 vCPUs (AMD EPYC), summing to 20 s."]}}